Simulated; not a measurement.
{"formula": "BaZn2As2", "space_group": "Pnma", "property": "surface energy and band edges", "of": {"face": "(1 0 0)", "terminations": ["Zn, with Zn at 0.51 Å and As at 0.78 Å beneath it as cut", "As, with 2 Ba at 1.01 Å beneath it as cut"]}, "method": {"name": "r²SCAN on a slab", "program": "dft"}, "notes": ["The cut breaks 8.7 Ba–As (3.48 to 3.60 Å) and 8.7 Zn–As (2.50 to 2.62 Å) bonds per nm², for the two new faces together.", "The slab's two sides differ, so its energy and stress are their means, and any pair of numbers is in the order of the terminations.", "The slab is bare and stoichiometric. A learned potential (PET-OMat) chose its cut."], "caution": "Some of these results are doubtful; see the notes after them.", "structure": {"cell": {"a": 10.032, "b": 4.246, "c": 10.874}, "sites": [["Ba", "4c", 0.247, 0.25, 0.3262], ["Zn", "4c", 0.048, 0.25, 0.6172], ["Zn", "4c", 0.099, 0.25, 0.0505], ["As", "4c", 0.3504, 0.25, 0.0399], ["As", "4c", 0.4788, 0.25, 0.6595]], "relaxed_in": "r²SCAN", "starting_structure": "a measured one from the Crystallography Open Database", "slab": {"atoms": 120, "thickness_A": 30.1, "surface_cell": {"a": 8.49, "b": 11.67, "gamma": 68.7}}}, "values": {"mean_surface_energy_J_per_m2": null, "ionisation_energy_eV": null, "electron_affinity_eV": null}, "ground_state": {"method": "r²SCAN", "program": "dft", "energy_above_hull_meV_per_atom": 0, "magnetic_order": "none"}, "notes_on_the_results": {"notes": ["As cut, the slab has an electric field inside, from a polar cut or from charge that passes between its sides, and it wasn't relaxed. Another termination of this face needn't have one. Such a field tilts a slab's levels, and makes its energy depend on its thickness. So its figures are unreliable, and none is given as a value.", "The remaining notes are on the crystal's structure and ground state.", "Learned potentials relaxed some other structures of this formula and put them higher, and DFT didn't calculate them, so one may still be lower.", "At its size, the gap in r²SCAN is typically 20 to 40% too narrow, by our tests, and can be under half the real one."], "on_the_method": {"known_error": "None applies, since it gives no value."}}, "run_times": {"this_property": ["The learned potential PET-OMat, first guess at the structure, which DFT may not use (20 atoms): 11 s on 4 vCPUs (AMD EPYC).", "The learned potential PET-OMat, screening and relaxations of candidate slabs, 4 runs (at most 128 atoms): from 37 s (1 face) to 6.5 min (12 faces) on 16 vCPUs (AMD EPYC), summing to 11 min.", "r²SCAN relaxation in a fixed cell, 2 runs (20 atoms, 18 k-points, cell with vacuum, 5 steps): 48 to 65 s each on 4 vCPUs.", "r²SCAN single point, 4 runs (20 atoms): from 19 s (84 k-points) to 96 s (468 k-points) on 4 vCPUs, summing to 3.3 min.", "r²SCAN relaxation in a fixed cell, 6 runs (cell with vacuum): from 34 s (40 atoms, 18 k-points, 5 steps) to 2.2 min (60 atoms, 12 k-points, 6 steps) on 16 vCPUs (AMD EPYC), summing to 7.0 min.", "r²SCAN single point, 14 runs: from 17 s (40 atoms, 21 k-points, cell with vacuum) to 18 min (120 atoms, 49 k-points, cell with vacuum) on 16 vCPUs, summing to 37 min.", "r²SCAN single point, 5 runs: from 21 s (20 atoms, 8 k-points, cell with vacuum) to 50 s (40 atoms, 8 k-points, cell with vacuum) on 4 vCPUs (AMD EPYC), summing to 2.7 min.", "r²SCAN single point with band energies, 4 runs (bands at 21 k-points, cell with vacuum): from 44 s (40 atoms, 21 k-points) to 2.9 min (60 atoms, 14 k-points) on 16 vCPUs (AMD EPYC), summing to 7.0 min.", "r²SCAN single point with band energies, 2 runs (20 atoms, bands at 1 k-point): 23 s (32 k-points) and 27 s (63 k-points) on 4 vCPUs (AMD EPYC).", "HSE06 single point (20 atoms, 32 k-points): 18 s on 32 vCPUs (AMD EPYC).", "HSE06 single point, 4 runs (8 k-points, cell with vacuum): from 49 s (20 atoms) to 3.4 min (40 atoms) on 16 vCPUs (AMD EPYC), summing to 7.0 min.", "Together these used 19 vCPU-hours.", "These runs were for 6 cuts of its faces together."]}}